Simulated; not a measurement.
{"formula": "RbGdHgSe3", "space_group": "Cmcm", "property": "band gap", "method": {"name": "HSE06, without phonons or spin–orbit coupling, but for the values that name the coupling", "program": "dft", "known_error": "In our tests on 150 semiconductors to which it gave 1 to 4 eV, HSE06 missed the measured gap by 0.3 eV on average, and was up to about 1 eV too narrow in ionic ones."}, "notes": ["Whether the gap is direct is judged in the zone of the magnetic cell, which is twice as large as the crystal's primitive cell and folds its bands.", "That is with the moments along c, and is only an estimate, since a magnet's band edges may be other states in the two methods.", "The remaining notes are on the crystal's structure and ground state.", "r²SCAN+rVV10 can choose the wrong magnetic order, or give one to a crystal that really has none."], "values": {"band_gap_eV": 2.24, "gap_type": "direct", "least_direct_gap_eV": 2.24, "band_gap_with_spin_orbit_eV": 2.14}, "structure": {"cell": {"a": 4.255, "b": 15.072, "c": 11.068}, "sites": [["Rb", "4c", 0, 0.254, 0.25], ["Gd", "4a", 0, 0, 0], ["Hg", "4c", 0, 0.5462, 0.25], ["Se", "4c", 0, 0.9326, 0.25], ["Se", "8f", 0, 0.3708, 0.5446]], "relaxed_in": "r²SCAN+rVV10", "starting_structure": "a calculated one, made by putting other elements into a structure from the Materials Project or the Crystallography Open Database and relaxing it with the learned potential PET-OMat"}, "ground_state": {"method": "r²SCAN+rVV10", "program": "dft", "energy_above_hull_meV_per_atom": 4, "band_gap_eV": 1.74, "band_gap_with_spin_orbit_eV": 1.64, "magnetic_order": "antiferromagnetic"}, "notes_on_the_results": {"notes": ["The gap with spin–orbit coupling is HSE06's, less the 0.10 eV that the coupling takes from the gap in r²SCAN+rVV10 on this structure."]}, "run_times": {"this_property": ["HSE06 single point with band energies (24 atoms, 12 k-points, bands at 5 k-points, spin-polarised): 94 s on 32 vCPUs (Intel Xeon)."]}}